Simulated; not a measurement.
{"formula": "WIr3Ga2", "space_group": "P4/mmm", "property": "optical response and colour of a metal", "method": {"name": "r²SCAN", "program": "dft", "known_error": "In our tests on 21 metals, its reflectance near 633 nm missed the measured one by 4 percentage points in the median, but by 19 to 28 in copper, TiN and AuAl₂, and in an earlier test by 38 in VN."}, "notes": ["The spectrum is that of independent particles, without local fields or spin–orbit coupling. The free electrons' damping isn't calculated, but taken as 0.1 eV. The transitions between bands are smeared by 0.1 eV, and their lifetimes, which would smooth peaks and dips, are left out.", "A reflectance is a flat surface's at normal incidence, and the colour is that of its mirror reflection in daylight. They and ε are means over polarisations. The film is free-standing and has that mean ε, and the sunlight is AM1.5G. The sphere is far smaller than the wavelength, and a value for a range is a mean over photon energy.", "The lowest plasmon is taken as the first energy at which ε₁ rises through zero with an ε₂ under 2, or under 5 if that zero is sharp."], "structure": {"cell": {"a": 2.853, "c": 10.463}, "sites": [["W", "1a", 0, 0, 0], ["Ir", "1d", 0.5, 0.5, 0.5], ["Ir", "2h", 0.5, 0.5, 0.1771], ["Ga", "2g", 0, 0, 0.3415]], "relaxed_in": "r²SCAN", "starting_structure": "a calculated one from the Alexandria database"}, "values": {"unscreened_plasma_energy_of_free_electrons_eV": 5.77, "least_unscreened_plasma_energy_over_polarisations_eV": 5.48, "polarisation_of_plasmon_and_onset": "none, as they are those of the mean ε", "lowest_plasmon_eV": null, "interband_onset_eV": null, "reflectance_percent": {"450 nm": 49, "550 nm": 56, "633 nm": 61, "650 nm": 61}, "permittivity_at_633_nm": {"ε1": -2.9, "ε2": 23}, "interband_ε2": {"0.5 eV": 46, "0.75 eV": 34, "1 eV": 30, "1.25 eV": 29, "1.5 eV": 29, "2 eV": 22, "3 eV": 17, "5 eV": 11}, "plasmonic_quality_−ε1/ε2_at_633_nm": 0.12, "colour_CIELAB": {"L*": 80, "a*": 3, "b*": 7, "C*": 7}, "sunlight_absorbed_by_an_opaque_piece_percent": 40, "daylight_through_a_10_nm_film_percent": 23, "width_of_hyperbolic_range_eV": 0.0, "absorption_of_a_small_sphere_in_water_um2_per_um3": {"400 to 700 nm": 13, "700 to 1350 nm": 4.9}, "mean_interband_ε2_from_800_to_2500_nm": 32}, "ground_state": {"method": "r²SCAN", "program": "dft", "energy_above_hull_meV_per_atom": 52, "magnetic_order": "none"}, "notes_on_the_results": {"notes": ["The free electrons' plasma energy is 5.77 eV (5.9 across c and 5.5 along c). The mean ε₁ first rises through zero at 2.33 eV, but with an ε₂ of 17 that is too damped to count as a plasmon. The mean ε has no plasmon up to 24 eV.", "The mean ε₂ of the transitions between bands is already over 1 at 0.3 eV, the lowest energy that is looked at, so no onset is given.", "At 633 nm, by axis, ε is 4.9 + 24i across c and −18 + 21i along c. Depending on the polarisation, it reflects 54% across c and 74% along c, a contrast of 20 points.", "The absorption of a small sphere of it in water has no strong, clear peak between 0.5 and 5 eV, but rises to 48 μm² per μm³ by 5 eV. The sphere's plasmon needs ε₁ near −3.5 and a small ε₂.", "From 1.29 eV to 2.80 eV, ε₁ is negative for one polarisation and positive for another, and that is the widest of several such stretches. But to count as hyperbolic it has to be larger in size than ε₂ in both, and no such range is 0.05 eV wide. Within that stretch it comes nearest at 1.72 eV, where ε is 7.0 + 23i across c and −20 + 37i along c."]}, "run_times": {"this_property": ["r²SCAN single point with independent-particle optics (6 atoms, 726 k-points, 363-point k-mesh for the optics, 94 bands, k·p interpolation between the k-points): 59 s on 4 vCPUs (AMD EPYC)."]}}